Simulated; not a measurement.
{"formula": "Cs2BaPu2O7", "space_group": "I4/mmm", "property": "refractive index and optical absorption", "method": {"name": "r²SCAN by independent particles, moved to HSE06's gap, without excitons, local fields, phonons or spin–orbit coupling", "program": "dft", "known_error": "We have no test on magnets, and in our tests on 54 other crystals with direct gaps over 1.2 eV, it missed the refractive index measured below the gap by 3% on average."}, "notes": ["Spin–orbit coupling, which is left out, splits a partly filled f shell, and may change the gap and this spectrum markedly.", "The onsets share the error of HSE06's gap. We have no test on such magnets, and in our tests on four magnetic dioxides of actinides HSE06 missed the measured gap by 0.3 eV on average.", "The remaining notes are on the crystal's structure and ground state.", "A partly filled 5f shell has several states in r²SCAN, and a calculation can end in one that is up to 0.1 eV per atom above the lowest, with another gap and another ranking of the magnetic orders.", "r²SCAN puts the filled 5f levels of plutonium too high and the empty ones too low, so the real gap may be much wider than r²SCAN's, as it was by 1.5 to 2 eV in our tests of three dioxides.", "With spin–orbit coupling a gap in r²SCAN is usually too narrow, so it needn't be nearer the real one than the gap without.", "r²SCAN can choose the wrong magnetic order, or give one to a crystal that really has none."], "caution": "Some of these results are doubtful; see the notes after them.", "values": {"refractive_index_at_long_wavelengths": 2.04, "electronic_permittivity": 4.18, "refractive_index_at_589_nm": 2.12, "refractive_index_at_589_nm_by_polarisation": {"across c": 2.11, "along c": 2.15}, "birefringence_at_long_wavelengths": 0.083, "birefringence_at_589_nm": 0.09, "abbe_number": 16, "onset_of_direct_absorption_at_1_per_μm_eV": 2.97, "onset_above_band_gap_eV": 0.22, "onset_of_direct_absorption_at_10_per_μm_eV": 3.65, "direct_absorption_at_589_nm_per_μm": 0, "efficiency_of_an_ideal_solar_cell_0.5_μm_thick_by_direct_absorption_percent": 4.5}, "structure": {"cell": {"a": 4.376, "c": 23.545}, "sites": [["Cs", "4e", 0, 0, 0.1914], ["Ba", "2a", 0, 0, 0], ["Pu", "4e", 0, 0, 0.4088], ["O", "2b", 0, 0, 0.5], ["O", "4e", 0, 0, 0.3254], ["O", "8g", 0, 0.5, 0.0833]], "relaxed_in": "r²SCAN", "starting_structure": "a calculated one from the Alexandria database"}, "ground_state": {"method": "r²SCAN", "program": "dft", "energy_above_hull_meV_per_atom": 0, "magnetic_order": "antiferromagnetic"}, "notes_on_the_results": {"notes": ["Every transition is moved up by 1.71 eV, which makes the least direct gap 2.92 eV, as in HSE06. The band gap in HSE06 is 2.75 eV, and without phonons nothing is absorbed between the two.", "The transition across r²SCAN's least direct gap is forbidden or nearly so: its Kane energy 2|p|²/m is under 0.01 eV. No transition at that point up to 3.0 eV higher has a mean Kane energy of 1 eV.", "Some polarisation reaches 1 per μm at 2.95 eV, and at 3.12 eV all of them do, a spread of 0.17 eV. By axis, it is first reached at 2.96 eV across c and 3.10 eV along c.", "Up to 10 eV, the mean ε₂, smoothed by 0.1 eV, has 5 peaks, of which the lowest in energy and the most prominent are 0.98 at 3.7 eV, 3.4 at 5.1 eV, 3.9 at 6.6 eV and 4.9 at 8.0 eV.", "Sunlight (AM1.5G) offers 3.6 mA/cm² above the band gap of 2.75 eV, of which a film 500 nm thick on a mirror, with no reflection at its front, absorbs 2.0 by direct transitions. With only the radiative loss of a perfect absorber with that gap, a film's efficiency would be 4.5%. That is as uncertain as the absorption near the edge.", "The shift exceeds the gap that it corrects, so the strength of the absorption near the edge is uncertain. Where that absorption is strong, the index is uncertain too, even at long wavelengths. In a magnet one shift for all transitions is crude, and those within an ion's own shell, which colour many such crystals, are missing. Its magnetic order, with its orbitals, has less symmetry than the given structure, and so adds to any difference between polarisations. Domains, or warmth, would average that part out. With Pu, spin–orbit coupling could lower the edge by anything from almost nothing to about 1.2 eV, and no value from this spectrum is corrected for that. If p, d or f levels of Pu form a band edge, spin–orbit coupling mixes them, which can brighten a weak or forbidden transition, though not one that parity forbids, and can shrink the spread between polarisations. r²SCAN misplaces the f levels of Pu, so the transitions from or to them are unreliable.", "The order of its spins splits polarisations that the given structure makes alike, so the spread of the onsets is unsure, and the birefringence may owe something to that order.", "The remaining notes are on the crystal's structure and ground state.", "The ground state's moments on plutonium are the spins alone, without the orbital moments that spin–orbit coupling brings. The real moments on plutonium, and their order, may be quite different, or they may vanish.", "A distortion to a lower symmetry strains the crystal by up to 0.2% and shifts atoms by up to 0.03 Å, which is averaged out in the structure that is given."]}, "run_times": {"this_property": ["HSE06 single point with band energies, 2 runs (24 atoms, 20 k-points, bands at 7 k-points, spin-polarised): 39 to 61 min each on 16 vCPUs (AMD EPYC).", "PBEsol+U single point, 2 runs (24 atoms, 8 k-points, spin-polarised): 9 to 47 s each on 4 vCPUs.", "PBEsol+U search for the lowest filling of the orbitals (24 atoms, 8 k-points, spin-polarised, light settings): 2.7 min on 4 vCPUs (Intel Xeon).", "r²SCAN single point with independent-particle optics, with its SCF unconverged, 2 runs (24 atoms, 108 k-points, 146 empty bands, spin-polarised): 5.2 to 5.4 min each on 16 vCPUs.", "r²SCAN single point with independent-particle optics (24 atoms, 108 k-points, 146 empty bands, k·p interpolation between the k-points, spin-polarised): 55 min on 32 vCPUs (Intel Xeon).", "r²SCAN single point with independent-particle optics (24 atoms, 108 k-points, 1 k-point for the optics, 91 empty bands, spin-polarised): 17 min on 16 vCPUs (AMD EPYC).", "Together these used 64 vCPU-hours."]}}